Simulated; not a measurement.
{"series": "β-Hydride elimination from NMe2 in Hf(NMe2)Z3, in the gas", "what_changes": "the ligand Z, which stays", "about": "These values are gathered from the members' own records, and the series may have further members that aren't given here. A pair of members is compared in the methods that have both. The methods disagree on it if two put it in opposite orders, each by more than any stated margin, and it's otherwise too close to tell if one is within that margin. Signs are counted likewise. A percentage is null where the mean size is within the margin. Agreement between methods doesn't show that they're right.", "quantities": [{"quantity": "the reaction's enthalpy at 298 K, in kJ/mol", "methods_and_checks": ["Single points, in Gaussian bases, on PBE0-D3(BJ) structures, with shared vibrational and spin–orbit terms. CCSD(T) is in a triple-zeta basis, with MP2's correction to quadruple zeta. A member may never have been made. The check that follows covers only the members that are marked as within it. On 16 measured enthalpies of reductive elimination (of H2, CH4, SiH4 or a halogen, mostly from groups 13 and 14), ωB97M-V is off by a mean of 11 kJ/mol (3.7%), and passes the marks that were set beforehand."], "members": [{"member": "HfCl3(NMe2) (Z = Cl)", "ωB97M-V": 225.2, "PBE0-D3(BJ)": 239.1, "r²SCAN-D4": 236.7, "ωB97M(2)": 234.5, "CCSD(T)": 231.8}, {"member": "Hf(NMe2)4 (Z = NMe2, dimethylamido)", "ωB97M-V": 186.1, "PBE0-D3(BJ)": 198.2, "r²SCAN-D4": 192.2, "ωB97M(2)": 190.0, "CCSD(T)": 188.8}, {"member": "Hf(NMe2)(OMe)3 (Z = OMe, methoxo)", "ωB97M-V": 179.6, "PBE0-D3(BJ)": 192.2, "r²SCAN-D4": 189.1, "ωB97M(2)": 184.3, "CCSD(T)": 183.8}], "agreement": {"margin": 4.0, "all methods": {"on_each_member's_sign": {"agree": 3, "disagree": 0}, "on_each_pair's_order": {"agree": 2, "disagree": 0, "too_close_to_tell": 1}}, "PBE0-D3(BJ) against ωB97M-V": {"on_each_member's_sign": {"agree": 3, "disagree": 0}, "on_each_pair's_order": {"agree": 3, "disagree": 0}, "mean_difference": 12.9, "mean_absolute_difference_as_percent_of_the_mean_size": 6.5, "mean_absolute_difference_in_changes_between_members_as_percent_of_their_mean_size": 3.9}, "r²SCAN-D4 against ωB97M-V": {"on_each_member's_sign": {"agree": 3, "disagree": 0}, "on_each_pair's_order": {"agree": 2, "disagree": 0, "too_close_to_tell": 1}, "mean_difference": 9.03, "mean_absolute_difference_as_percent_of_the_mean_size": 4.6, "mean_absolute_difference_in_changes_between_members_as_percent_of_their_mean_size": 11.8}, "ωB97M(2) against ωB97M-V": {"on_each_member's_sign": {"agree": 3, "disagree": 0}, "on_each_pair's_order": {"agree": 3, "disagree": 0}, "mean_difference": 5.97, "mean_absolute_difference_as_percent_of_the_mean_size": 3.0, "mean_absolute_difference_in_changes_between_members_as_percent_of_their_mean_size": 11.8}, "CCSD(T) against ωB97M-V": {"on_each_member's_sign": {"agree": 3, "disagree": 0}, "on_each_pair's_order": {"agree": 3, "disagree": 0}, "mean_difference": 4.5, "mean_absolute_difference_as_percent_of_the_mean_size": 2.3, "mean_absolute_difference_in_changes_between_members_as_percent_of_their_mean_size": 8.6}}}, {"quantity": "the saddle point's enthalpy over the separate reactants at 298 K, in kJ/mol", "methods_and_checks": ["Single points, in Gaussian bases, on PBE0-D3(BJ) structures, with shared vibrational and spin–orbit terms. CCSD(T) is in a triple-zeta basis, with MP2's correction to quadruple zeta. A member may never have been made. The check that follows covers only the members that are marked as within it. A check on 9 measured activation energies (of β-hydride elimination from alkyls of B, Al and Ga, and of the decay of SiH4, Si2H6 and GeH4) missed its marks, as only 5 gave a saddle in PBE0. With ωB97M-V added for such saddles, 9 of the same cases give one, and ωB97M-V is off by a mean of 10 kJ/mol (6.3%), and most on Si2H6, whose saddle lies under its products. Its changes between like molecules are 83% off, and too few are clear for a verdict."], "members": [{"member": "HfCl3(NMe2) (Z = Cl)", "note": "In enthalpy the saddle lies below the separate products, so parting those takes more than this barrier.", "ωB97M-V": 184.8, "PBE0-D3(BJ)": 192.2, "r²SCAN-D4": 186.4, "ωB97M(2)": 189.1, "CCSD(T)": 189.7}, {"member": "Hf(NMe2)4 (Z = NMe2, dimethylamido)", "note": "In enthalpy the saddle lies below the separate products, so parting those takes more than this barrier.", "ωB97M-V": 171.1, "PBE0-D3(BJ)": 180.9, "r²SCAN-D4": 170.4, "ωB97M(2)": 173.3, "CCSD(T)": 173.1}, {"member": "Hf(NMe2)(OMe)3 (Z = OMe, methoxo)", "note": "In enthalpy the saddle lies below the separate products, so parting those takes more than this barrier.", "ωB97M-V": 174.2, "PBE0-D3(BJ)": 179.2, "r²SCAN-D4": 168.1, "ωB97M(2)": 176.5, "CCSD(T)": 177.9}], "agreement": {"margin": 4.0, "all methods": {"on_each_member's_sign": {"agree": 3, "disagree": 0}, "on_each_pair's_order": {"agree": 2, "disagree": 0, "too_close_to_tell": 1}}, "PBE0-D3(BJ) against ωB97M-V": {"on_each_member's_sign": {"agree": 3, "disagree": 0}, "on_each_pair's_order": {"agree": 2, "disagree": 0, "too_close_to_tell": 1}, "mean_difference": 7.4, "mean_absolute_difference_as_percent_of_the_mean_size": 4.2, "mean_absolute_difference_in_changes_between_members_as_percent_of_their_mean_size": 35.0}, "r²SCAN-D4 against ωB97M-V": {"on_each_member's_sign": {"agree": 3, "disagree": 0}, "on_each_pair's_order": {"agree": 2, "disagree": 0, "too_close_to_tell": 1}, "mean_difference": -1.73, "mean_absolute_difference_as_percent_of_the_mean_size": 1.6, "mean_absolute_difference_in_changes_between_members_as_percent_of_their_mean_size": 56.2}, "ωB97M(2) against ωB97M-V": {"on_each_member's_sign": {"agree": 3, "disagree": 0}, "on_each_pair's_order": {"agree": 2, "disagree": 0, "too_close_to_tell": 1}, "mean_difference": 2.93, "mean_absolute_difference_as_percent_of_the_mean_size": 1.7, "mean_absolute_difference_in_changes_between_members_as_percent_of_their_mean_size": 15.3}, "CCSD(T) against ωB97M-V": {"on_each_member's_sign": {"agree": 3, "disagree": 0}, "on_each_pair's_order": {"agree": 2, "disagree": 0, "too_close_to_tell": 1}, "mean_difference": 3.53, "mean_absolute_difference_as_percent_of_the_mean_size": 2.0, "mean_absolute_difference_in_changes_between_members_as_percent_of_their_mean_size": 21.2}}}]}